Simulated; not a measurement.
{"formula": "La2Au3Sn", "space_group": "Pmm2", "property": "electric field gradients and quadrupole couplings", "method": {"name": "r²SCAN", "program": "dft", "known_error": "These runs use's own PAW data, which differ from the ground state's."}, "notes": ["The gradients are for atoms at rest. Vzz is the tensor's principal value of largest size. A coupling is the size of eQVzz/h, for the isotope's tabulated quadrupole moment Q (Stone, IAEA, INDC(NDS)-0833, 2021). A site's number counts its element's sites in the structure's order.", "Spin–orbit coupling is left out, which can move the gradients at and beside Au and Sn. In our tests it moved some heavy elements' by next to nothing, and Bi's in Bi₂Se₃ by over half."], "caution": "Some of these results are doubtful; see the notes after them.", "values": {"sites": {"La1": {"Vzz_1e21_V_per_m2": 0.91, "asymmetry": 0.37, "isotope": "139La", "quadrupole_coupling_size_MHz": 4.54, "highest_NQR_line_MHz": 0.958}, "La2": {"Vzz_1e21_V_per_m2": 1.69, "asymmetry": 0.73, "isotope": "139La", "quadrupole_coupling_size_MHz": 8.44, "highest_NQR_line_MHz": 1.71}, "Au1": {"Vzz_1e21_V_per_m2": 44.6, "asymmetry": 0.41, "Vzz_axis": "along a", "isotope": "197Au", "quadrupole_coupling_size_MHz": 590, "highest_NQR_line_MHz": 303}, "Au2": {"Vzz_1e21_V_per_m2": 42.4, "asymmetry": 0.17, "Vzz_axis": "along a", "isotope": "197Au", "quadrupole_coupling_size_MHz": 560, "highest_NQR_line_MHz": 282}, "Au3": {"Vzz_1e21_V_per_m2": 40.3, "asymmetry": 0.05, "Vzz_axis": "along a", "isotope": "197Au", "quadrupole_coupling_size_MHz": 533, "highest_NQR_line_MHz": 267}, "Sn": {"Vzz_1e21_V_per_m2": 13.9, "asymmetry": 0.33}}}, "structure": {"cell": {"a": 3.78, "b": 4.712, "c": 8.481}, "sites": [["La", "1a", 0, 0, 0], ["La", "1b", 0, 0.5, 0.4644], ["Au", "1c", 0.5, 0, 0.3172], ["Au", "1c", 0.5, 0, 0.6444], ["Au", "1d", 0.5, 0.5, 0.1412], ["Sn", "1d", 0.5, 0.5, 0.8087]], "relaxed_in": "r²SCAN", "starting_structure": "a calculated one from the Alexandria database"}, "ground_state": {"method": "r²SCAN", "program": "dft", "energy_above_hull_meV_per_atom": 17, "magnetic_order": "none"}, "notes_on_the_results": {"notes": ["By Löwdin's projections in the DFT code, Au1's d orbitals hold 9.62 electrons, and dxy + dx²−y² − (dxz + dyz)/2 − dz² is −0.02, with z along the axis of Vzz; Au2's d orbitals hold 9.64 electrons, and dxy + dx²−y² − (dxz + dyz)/2 − dz² is −0.07, with z along the axis of Vzz; Au3's d orbitals hold 9.62 electrons, and dxy + dx²−y² − (dxz + dyz)/2 − dz² is −0.02, with z along the axis of Vzz. These counts move charge from anions to cations, so they compare only between sites with like neighbours, and to about 0.03 electron. A positive imbalance makes Vzz more positive, but uneven p orbitals, which aren't counted, often outweigh it.", "The gradient at Au1, Au2 and Au3 is less sure than the known error says. Those of linear gold(I) were 11 to 38% too small, and those of square-planar gold(III) up to 1.9 mm/s off, most of all where the measured one is near zero.", "At La1, La2 and Sn, a coarser mesh of k-points may change the gradient by up to a quarter, or by 0.04 × 10²¹ V/m² where it is small."]}, "run_times": {"this_property": ["r²SCAN single point with electric field gradients (6 atoms, 2,520 k-points): 3.4 min on 4 vCPUs (Intel Xeon).", "r²SCAN single point with electric field gradients on a coarser k-mesh as a check (6 atoms, 1,200 k-points): 1.7 min on 4 vCPUs (Intel Xeon).", "r²SCAN single point (6 atoms, 576 k-points): 44 s on 4 vCPUs (AMD EPYC).", "Together these used 24 vCPU-minutes."]}}